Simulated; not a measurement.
{"formula": "Ag2Pb5Cl12", "space_group": "C2/m", "property": "Bader charges", "method": {"name": "r²SCAN+rVV10, with Bader's analysis of the density", "program": "our DFT code", "known_error": "In our tests on over 100 crystals, our DFT code's and VASP's mean charges of an element differed by 0.01 e in the median, and by about 0.3 e at most, in perchlorates, where our DFT code's match a calculation with all the electrons."}, "notes": ["A Bader charge is not an oxidation state: in a salt it's usually smaller, and in an alloy it also counts how the atoms share the space.", "Our own script averages the atoms' charges, and gives any maximum of the density on a bond between two like atoms of a non-metal or metalloid to those atoms.", "The values leave out spin–orbit coupling.", "The remaining notes are on the crystal's structure and ground state.", "r²SCAN+rVV10 puts Cu's and Ag's filled d levels too high, so such a compound's gap is typically 1 to 2 eV too narrow, and can close.", "With spin–orbit coupling a gap in r²SCAN+rVV10 is usually too narrow, so it needn't be nearer the real one than the gap without."], "values": {"mean_charges_e": {"Ag": 0.62, "Pb": 1.36, "Cl": -0.67}, "mean_basin_volumes_Å3": {"Ag": 18.9, "Pb": 24.3, "Cl": 30.2}}, "structure": {"cell": {"a": 16.049, "b": 7.36, "c": 9.383, "beta": 106.77}, "sites": [["Ag", "4g", 0, 0.2271, 0], ["Pb", "2c", 0, 0, 0.5], ["Pb", "4i", 0.308, 0, 0.6533], ["Pb", "4i", 0.3225, 0, 0.1581], ["Cl", "4i", 0.0341, 0, 0.8072], ["Cl", "4i", 0.4922, 0, 0.785], ["Cl", "8j", 0.1484, 0.2548, 0.5657], ["Cl", "8j", 0.1769, 0.2586, 0.1012]], "relaxed_in": "r²SCAN+rVV10", "starting_structure": "a calculated one from the Alexandria database"}, "ground_state": {"method": "r²SCAN+rVV10", "program": "our DFT code", "energy_above_hull_meV_per_atom": 60, "magnetic_order": "none"}, "run_times": {"this_property": ["Our DFT code, r²SCAN+rVV10 single point with Bader charges (19 atoms, 75 k-points): 26 s on 16 vCPUs (Intel Xeon)."]}}